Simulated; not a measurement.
{"molecule": "Mo(C6H6)2", "what": "How bis(benzene)molybdenum ionises, takes up an electron and breaks into ions, in the gas", "formula": "C12H12Mo", "ligands": {"C6H6": "benzene"}, "about": "Each species is calculated as one molecule in vacuum, in its lowest form found. Molecules are chosen to fill series, and some have never been made.", "series": ["The ions of M(C6H6)2, in the gas", "The ions of MoL2 (L neutral), in the gas", "The ions of Mo(C6H6)₂₋ₙ(CO)ₙ, in the gas", "Ions by the loss of C6H6 from M(C6H6)2, in the gas", "Ions by the loss of L from MoL2 (L neutral), in the gas"], "method": {"program": "PySCF 2.15.1, with density fitting. Our own code converges most of its orbitals, by direct minimisation, moves the atoms, and does some of its sums in a faster order.", "structures": "Relaxed in ωB97X-D3(BJ) and def2-TZVP (def2-SVP on C and H past 12 atoms), with core potentials beyond Kr, and with diffuse s and p functions for an anion. Differences of its forces gave the harmonic vibrations. Hirshfeld's charges and spins rest on spherical, spin-restricted Hartree–Fock atoms in their ground configurations, with fractional fillings.", "search": "A neutral's shapes, conformers and spins were searched with the learned potential OrbMol-v2, and then with DFT. Each ion was relaxed in its likely spins, first in def2-SVP, from the neutral's structure, from forms that the potential proposed and, with up to 8 atoms, from stretched and bent ones. It's the lowest form that any start reached, even if its bonds changed. Other isomers weren't searched for, and may lie lower.", "energies": "Differences of single points on those structures, with all electrons and scalar relativity (X2C), in x2c-TZVPPall with diffuse s, p and d functions (on H, x2c-TZVPall with a diffuse s). Each electronic state is the lowest found in ωB97X-D3(BJ), and the other methods start from it. Open shells are unrestricted, and so is a singlet where that was found to lower it. The main method is ωB97M-V, whose VV10 term is added after convergence, and B2GP-PLYP is a double hybrid. Each species has the spin that is lowest in ωB97M-V, unless all three other functionals put another lower. PBE0, and r²SCAN more so, tend to spread a hole or an extra electron too widely, which makes such ions too stable. An anion counts only if it holds its electron, in ωB97M-V and at its own structure, since the energy of one that doesn't depends on the basis.", "shared_terms": "Every method's value includes the same spin–orbit shift, from two-component X2C with Boettger's screening, in a split-valence basis, with 30% exact and 70% non-collinear Slater exchange, whose spin part is scaled where a transition metal's spin would otherwise change. In tests that scaling itself lowered a state by up to 0.14 eV (2% of an ionisation energy), and which states had it isn't recorded. The shift can also miss much of a degenerate level's lowering, which matters most in small radicals of heavy metals. Adiabatic values and thresholds are for 0 K, with the same unscaled zero-point energies. Vertical ones have none. An affinity is positive where the anion lies below the neutral.", "neutrals_whose_search_was_refined_in_PBE0-D3(BJ)_in_dft": ["Mo(C6H6)2", "Mo(C6H6)", "C6H6"]}, "checks_against_measurements": ["On 24 measured vertical ionisation energies of transition metals' compounds (d⁰ and d¹⁰ halides and oxides, metallocenes and two carbonyls), ωB97M-V is off by a mean of 0.22 eV (2.3%), which passes the limit of 5% that was set beforehand, as do its trends. It had no case like this one, so this counts as unchecked.", "On 23 measured adiabatic ionisation energies of transition metals' compounds (small oxides, carbonyls, Cp compounds and three monofluorides), ωB97M-V is off by a mean of 0.22 eV (2.9%), which passes the limit of 5% that was set beforehand, as do its trends. It had no case like this one, so this counts as unchecked.", "On 16 measured thresholds of dissociative ionisation (of halomethanes, three hydrides and three carbonyls), ωB97M-V is off by a mean of 0.25 eV (2.1%), which passes the limit of 3% that was set beforehand, as do its trends. It had no case like this one, so this counts as unchecked.", "Vertical affinities and the other thresholds have no check of their own."], "check_of_the_search": "120 of these molecules, of up to 25 atoms, were drawn at random and calculated again from other starts, with twice the search. Of 63 main-group ones, 59 kept their ionisation energies and adiabatic affinity within 0.05 eV (about 0.5% of an ionisation energy), and in 1 a value changed by over 0.2 eV or only one search found the ion. Of 57 with a transition metal, 54 kept their ionisation energies and adiabatic affinity within 0.05 eV (about 0.5% of an ionisation energy), and in none a value changed by over 0.2 eV or only one search found the ion.", "check_in_a_second_code": "Psi4 1.11 repeated ωB97M-V's single points for 56 small molecules drawn at random, from its own first guess and with no search for the electronic state. Of 99 adiabatic ionisation energies and affinities, 88 agree within 0.02 eV (about 0.2% of an ionisation energy, or 1% of an affinity), and 9 differ by over 0.1 eV. In 8 of those Psi4's total energies are the higher, as they would be if it stopped in a higher state. The median difference is 0.3 meV. ", "ionisation": {"vertical_ionisation_energy": {"eV": {"ωB97M-V": 5.25, "PBE0-D3(BJ)": 5.27, "r²SCAN-D4": 5.3, "B2GP-PLYP-D3(BJ)": 5.48}, "agreement": "They agree on its sign, and span 0.23 eV (4% of ωB97M-V's).", "of_which_eV": {"spin–orbit": 0.0}}, "adiabatic_ionisation_energy": {"eV": {"ωB97M-V": 5.28, "PBE0-D3(BJ)": 5.31, "r²SCAN-D4": 5.33, "B2GP-PLYP-D3(BJ)": 5.51}, "agreement": "They agree on its sign, and span 0.23 eV (4% of ωB97M-V's).", "of_which_eV": {"zero-point": 0.05, "spin–orbit": 0.0}}, "the_ion's_relaxation_from_the_neutral's_structure_in_ωB97M-V_eV": -0.02, "the_orbital_that_is_emptied_in_ωB97M-V": {"percent_on": {"Mo 4d": 85, "H 1s": 5}, "rms_radius_Å": 1.5, "without_that_electron_it_is_a": "doublet"}}, "attachment": {"notes": ["At the neutral's structure, Mo(C6H6)2⁻ isn't bound in these calculations, so no vertical affinity is given.", "No form of Mo(C6H6)2⁻ was found that holds its electron and lies less than 1 eV above Mo(C6H6)2, in ωB97X-D3(BJ) and without zero-point energy."]}, "breaking": {"a_threshold_is": "The least energy that an electron has to bring, for two parts at rest in their lowest forms. An ion can appear later than that, since no barrier or rate of breaking is calculated, and attachment happens only at the molecule's resonances, which aren't calculated either. A negative threshold means that the step gives out energy. To break a bond into neutrals or an ion pair, an electron usually has to excite the molecule first, which can take several eV more than the energy given. Only the breaks that are listed were calculated, and another, such as one within a ligand or the loss of H2 or HX, may need less.", "breaks": [{"parts": [{"species": "Mo(C6H6)", "name": "(benzene)molybdenum", "spins": {"Mo(C6H6)": "singlet", "Mo(C6H6)⁺": "doublet", "Mo(C6H6)⁻": "doublet"}, "in_ωB97M-V_eV": {"adiabatic ionisation energy": 5.89, "adiabatic electron affinity": 0.35}}, {"species": "C6H6", "name": "benzene", "spins": {"C6H6": "singlet", "C6H6⁺": "doublet"}, "in_ωB97M-V_eV": {"adiabatic ionisation energy": 9.08}, "notes": ["No form of C6H6⁻ was found that holds its electron and lies less than 1 eV above C6H6, in ωB97X-D3(BJ) and without zero-point energy."]}], "thresholds": [{"bond dissociation energy at 0 K": "Mo(C6H6)2 → Mo(C6H6) + C6H6", "eV": {"ωB97M-V": 3.33, "PBE0-D3(BJ)": 3.47, "r²SCAN-D4": 3.53, "B2GP-PLYP-D3(BJ)": 3.78}, "agreement": "They agree on its sign, and span 0.45 eV (14% of ωB97M-V's).", "of_which_eV": {"zero-point": -0.08, "spin–orbit": -0.01}}, {"dissociative ionisation": "e⁻ + Mo(C6H6)2 → Mo(C6H6)⁺ + C6H6 + 2 e⁻", "eV": {"ωB97M-V": 9.22, "PBE0-D3(BJ)": 9.29, "r²SCAN-D4": 9.34, "B2GP-PLYP-D3(BJ)": 9.73}, "agreement": "They agree on its sign, and span 0.51 eV (6% of ωB97M-V's).", "of_which_eV": {"zero-point": -0.05, "spin–orbit": 0.0}, "dissociation_energy_of_Mo(C6H6)2⁺_into_these_in_ωB97M-V_eV": 3.94}, {"dissociative ionisation": "e⁻ + Mo(C6H6)2 → Mo(C6H6) + C6H6⁺ + 2 e⁻", "eV": {"ωB97M-V": 12.41, "PBE0-D3(BJ)": 12.53, "r²SCAN-D4": 12.55, "B2GP-PLYP-D3(BJ)": 12.93}, "agreement": "They agree on its sign, and span 0.52 eV (4% of ωB97M-V's).", "of_which_eV": {"zero-point": -0.14, "spin–orbit": -0.01}, "dissociation_energy_of_Mo(C6H6)2⁺_into_these_in_ωB97M-V_eV": 7.13}, {"dissociative attachment": "e⁻ + Mo(C6H6)2 → Mo(C6H6)⁻ + C6H6", "eV": {"ωB97M-V": 2.98, "PBE0-D3(BJ)": 2.96, "r²SCAN-D4": 2.94, "B2GP-PLYP-D3(BJ)": 3.22}, "agreement": "They agree on its sign, and span 0.28 eV (9% of ωB97M-V's).", "of_which_eV": {"zero-point": -0.11, "spin–orbit": -0.01}}, {"ion pair": "e⁻ + Mo(C6H6)2 → Mo(C6H6)⁻ + C6H6⁺ + e⁻", "eV": {"ωB97M-V": 12.06, "PBE0-D3(BJ)": 12.02, "r²SCAN-D4": 11.96, "B2GP-PLYP-D3(BJ)": 12.36}, "agreement": "They agree on its sign, and span 0.40 eV (3% of ωB97M-V's).", "of_which_eV": {"zero-point": -0.18, "spin–orbit": -0.01}}]}], "notes": ["In ωB97M-V the lowest dissociative ionisation here is e⁻ + Mo(C6H6)2 → Mo(C6H6)⁺ + C6H6 + 2 e⁻, at 9.22 eV. It's the lowest in the other methods too."]}, "structures": [{"species": "Mo(C6H6)2", "spin": "singlet", "in_ωB97X-D3(BJ)": {"parts": [{"part": "Mo", "count": 1, "Hirshfeld_charge_e": 0.24}, {"part": "C6H6", "count": 2, "distances_Å": {"Mo–C": [2.262, 2.262, 2.262, 2.262, 2.263, 2.263]}, "Hirshfeld_charge_e": -0.12}], "angles_degrees": {"C6H6–Mo–C6H6": [180]}, "zero_point_energy_eV": 5.606, "atoms_Å": "Mo 0.000 0.000 0.000; C -0.803 1.180 -1.755; C -1.412 -0.105 -1.764; C -0.604 -1.275 -1.768; C 0.813 -1.160 -1.764; C 1.422 0.124 -1.756; C 0.615 1.295 -1.750; H -1.423 2.079 -1.732; H -2.501 -0.193 -1.749; H -1.072 -2.261 -1.756; H 1.433 -2.059 -1.748; H 2.511 0.212 -1.733; H 1.083 2.281 -1.724; C -1.181 -0.810 1.751; C 0.100 -1.428 1.752; C 1.275 -0.627 1.760; C 1.169 0.791 1.768; C -0.112 1.408 1.767; C -1.287 0.607 1.758; H -2.083 -1.425 1.725; H 0.181 -2.516 1.728; H 2.259 -1.101 1.742; H 2.072 1.406 1.755; H -0.193 2.497 1.754; H -2.270 1.082 1.738"}}, {"species": "Mo(C6H6)2⁺", "spin": "doublet", "⟨S²⟩_in_ωB97M-V": 0.76, "spins_relaxed": ["doublet", "quartet"], "starts_relaxed": {"by the learned potential": 28, "by DFT": 3}, "in_ωB97X-D3(BJ)": {"parts": [{"part": "Mo", "count": 1, "Hirshfeld_charge_e": 0.43, "Hirshfeld_spin": 0.85}, {"part": "C6H6", "count": 2, "distances_Å": {"Mo–C": [2.269, 2.269, 2.269, 2.269, 2.269, 2.269]}, "Hirshfeld_charge_e": 0.29, "Hirshfeld_spin": 0.08}], "angles_degrees": {"C6H6–Mo–C6H6": [180]}, "zero_point_energy_eV": 5.654, "atoms_Å": "Mo 0.000 0.000 0.000; C 1.429 -1.745 0.247; C 1.963 -0.867 -0.736; C 1.182 -0.509 -1.869; C -0.133 -1.028 -2.019; C -0.667 -1.905 -1.036; C 0.114 -2.264 0.097; H 2.016 -1.995 1.132; H 2.959 -0.441 -0.603; H 1.580 0.189 -2.607; H -0.743 -0.728 -2.872; H -1.689 -2.276 -1.133; H -0.308 -2.911 0.867; C 0.540 1.447 1.662; C -0.556 0.654 2.100; C -1.745 0.594 1.323; C -1.838 1.326 0.108; C -0.742 2.119 -0.330; C 0.447 2.179 0.447; H 1.465 1.466 2.241; H -0.472 0.067 3.016; H -2.574 -0.040 1.643; H -2.737 1.253 -0.505; H -0.801 2.655 -1.279; H 1.300 2.761 0.094"}}], "run_times": ["ωB97X-D3(BJ) relaxations of a neutral species, with its vibrations, and its single points in four functionals and with spin–orbit coupling, and its ions at that structure, its Hartree–Fock orbitals and its dipole in small fields, in PySCF (25 atoms): 1,614 s on 16 vCPUs (AMD EPYC).", "search over the ions' shapes, conformers and spins, with the learned potential OrbMol-v2, 3 runs (12 to 25 atoms): 37 to 249 s each on 4 vCPUs (AMD EPYC).", "ωB97X-D3(BJ) relaxations of a cation, with its vibrations, and its single points in four functionals and with spin–orbit coupling, in PySCF (25 atoms): 1,676 s on 16 vCPUs (AMD EPYC).", "ωB97X-D3(BJ) relaxations of an anion, in PySCF (25 atoms): 746 s on 16 vCPUs (AMD EPYC).", "ωB97X-D3(BJ) relaxations of a neutral species, with its vibrations, and its single points in four functionals and with spin–orbit coupling, and its ions at that structure, its Hartree–Fock orbitals and its dipole in small fields, in PySCF (13 atoms): 610 s on 8 vCPUs (AMD EPYC).", "ωB97X-D3(BJ) relaxations of a cation, with its vibrations, and its single points in four functionals and with spin–orbit coupling, in PySCF (13 atoms): 755 s on 8 vCPUs (AMD EPYC).", "ωB97X-D3(BJ) relaxations of an anion, with its vibrations, and its single points in four functionals and with spin–orbit coupling, in PySCF (13 atoms): 1,237 s on 8 vCPUs (AMD EPYC).", "ωB97X-D3(BJ) relaxations of a neutral species, with its vibrations, and its single points in four functionals and with spin–orbit coupling, and its ions at that structure, its Hartree–Fock orbitals and its dipole in small fields, in PySCF (12 atoms): 692 s on 4 vCPUs (AMD EPYC).", "ωB97X-D3(BJ) relaxations of a cation, with its vibrations, and its single points in four functionals and with spin–orbit coupling, in PySCF (12 atoms): 923 s on 4 vCPUs (AMD EPYC).", "ωB97X-D3(BJ) relaxations of an anion, in PySCF (12 atoms): 112 s on 4 vCPUs (AMD EPYC)."]}